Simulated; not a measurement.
{"formula": "RhIr2Zn", "space_group": "C2/m", "property": "plasma frequency and Fermi velocity", "method": {"name": "r²SCAN", "program": "The DFT code and BoltzTraP2 26.3.1", "known_error": "In our tests on 28 metals, its plasma frequencies missed the measured ones by 13% in the median and were mostly too high, most of all in the magnets Fe and FeSn, at 1.7 and 2.6 times the measured."}, "notes": ["BoltzTraP2 interpolated the bands from 2953 irreducible k-points. The sums over the Fermi surface are at 300 K, without spin–orbit coupling. The plasma frequency is Drude's, unscreened. All electrons are taken to have one mean free path λ, which isn't calculated. Correlations that make electrons heavier are left out."], "values": {"plasma_frequency_eV": 5.52, "rms_fermi_velocity_1e5_m_per_s": 4.2, "resistivity_times_mean_free_path_1e-16_ohm_m2": 8.04, "lowest_plasma_frequency_eV": 3.5, "highest_plasma_frequency_eV": 6.95, "resistivity_times_mean_free_path_along_best_axis_1e-16_ohm_m2": 5.25, "resistivity_times_mean_free_path_along_worst_axis_1e-16_ohm_m2": 14.7}, "structure": {"cell": {"a": 8.914, "b": 2.723, "c": 4.653, "beta": 100.19}, "sites": [["Rh", "2a", 0, 0, 0], ["Ir", "4i", 0.2519, 0, 0.7516], ["Zn", "2d", 0, 0.5, 0.5]], "relaxed_in": "r²SCAN", "starting_structure": "a calculated one from the Alexandria database"}, "ground_state": {"method": "r²SCAN", "program": "dft", "energy_above_hull_meV_per_atom": 83, "magnetic_order": "none"}, "notes_on_the_results": {"notes": ["The plasma frequency is 6.95 eV along b, 5.57 at 4° from the normal to the ab plane and 3.50 at 4° from a, with a root mean square of 5.52. On their own k-mesh, these sums have 0.92 states per eV and atom at the Fermi level.", "The resistivity times λ is 5.25 × 10⁻¹⁶ Ω m² along b, 8.72 at 3° from the normal to the ab plane and 14.7 at 3° from a, with a harmonic mean of 8.04."]}, "run_times": {"this_property": ["r²SCAN single point with band energies, 3 runs (4 atoms, 900 k-points): from 15 s (bands at 396 k-points) to 24 s (bands at 320 k-points) on 4 vCPUs, summing to 57 s.", "r²SCAN single point with band energies, 3 runs (4 atoms, 900 k-points): from 7 s (bands at 1,477 k-points) to 11 s (bands at 914 k-points) on 16 vCPUs (AMD EPYC), summing to 27 s.", "BoltzTraP2, band interpolation and Boltzmann transport, 3 runs (4 atoms, 6 bands): from 11 s (396 irreducible k-points) to 59 s (2,953 irreducible k-points) on 4 vCPUs (AMD EPYC), summing to 85 s.", "Together these used 17 vCPU-minutes."]}}